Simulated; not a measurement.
{"formula": "BaCo8P4", "space_group": "I4/m", "property": "plasma frequency and Fermi velocity", "method": {"name": "r²SCAN", "program": "The DFT code and BoltzTraP2 26.3.1", "known_error": "In our tests on 28 metals, its plasma frequencies missed the measured ones by 13% in the median and were mostly too high, most of all in the magnets Fe and FeSn, at 1.7 and 2.6 times the measured."}, "notes": ["BoltzTraP2 interpolated the bands from 624 irreducible k-points. The sums over the Fermi surface are at 300 K, without spin–orbit coupling. The plasma frequency is Drude's, unscreened. All electrons are taken to have one mean free path λ, which isn't calculated. Correlations that make electrons heavier are left out.", "These are the figures of the magnetic order that is given, and can change much with that order.", "The remaining notes are on the crystal's structure and ground state.", "r²SCAN puts the magnetic metals Cr, Fe and Co too low in energy beside many of their compounds, so one that has been made can seem unstable, most of all where that element is among its competing phases.", "r²SCAN can give a metal moments that are too large, or that the real one lacks, and can choose the wrong order."], "caution": "The crystal's structure or ground state is in some doubt; see the notes after the results.", "structure": {"cell": {"a": 9.766, "c": 3.605}, "sites": [["Ba", "2a", 0, 0, 0], ["Co", "8h", 0.0109, 0.3765, 0], ["Co", "8h", 0.2337, 0.6556, 0], ["P", "8h", 0.2291, 0.4203, 0]], "relaxed_in": "r²SCAN", "starting_structure": "a calculated one from the Open Quantum Materials Database"}, "values": {"plasma_frequency_eV": 1.79, "rms_fermi_velocity_1e5_m_per_s": 1.63, "resistivity_times_mean_free_path_1e-16_ohm_m2": 27.3, "lowest_plasma_frequency_eV": 1.44, "highest_plasma_frequency_eV": 2.34, "resistivity_times_mean_free_path_along_best_axis_1e-16_ohm_m2": 16.6, "resistivity_times_mean_free_path_along_worst_axis_1e-16_ohm_m2": 40.2}, "ground_state": {"method": "r²SCAN", "program": "dft", "energy_above_hull_meV_per_atom": 78, "magnetic_order": "antiferromagnetic", "kind_of_order_is_decided_in_this_method": false}, "notes_on_the_results": {"notes": ["The plasma frequency is 1.44 eV in the ab plane and 2.34 along c, with a root mean square of 1.79. On their own k-mesh, these sums have 0.61 states per eV and atom at the Fermi level.", "The resistivity times λ is 40.2 × 10⁻¹⁶ Ω m² in the ab plane and 16.6 along c, with a harmonic mean of 27.3.", "The remaining notes are on the crystal's structure and ground state.", "The magnetic order is undecided, since the lowest states are too close to rank with confidence."]}, "run_times": {"this_property": ["r²SCAN single point with band energies, 12 runs (26 atoms, 324 k-points, spin-polarised): from 53 s (bands at 40 k-points) to 2.0 min (bands at 234 k-points) on 16 vCPUs (AMD EPYC), summing to 20 min.", "BoltzTraP2, band interpolation and Boltzmann transport, 4 runs (26 atoms, 28 bands): from 4 s (90 irreducible k-points) to 7 s (624 irreducible k-points) on 4 vCPUs (Intel Xeon), summing to 21 s.", "Together these used 5.4 vCPU-hours."]}}